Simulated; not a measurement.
{"formula": "Li2SmErSe4", "space_group": "P2/m", "property": "band gap", "method": {"name": "HSE06, without phonons or spin–orbit coupling", "program": "our DFT code", "known_error": "In our tests on six semiconductors with 4f electrons in the core, HSE06's gap was narrower than the measured one, mostly an edge of absorption, by 0.35 eV on average and by up to 0.6."}, "notes": ["Real 4f levels can lie within the gap, and absorb light below it.", "Coordinates of k are in the reciprocal axes of the conventional cell.", "The remaining notes are on the crystal's structure and ground state.", "Sm and Er are calculated as trivalent, with their 4f electrons held in the core, so those moments and levels are left out. Their PAW files are pslibrary's, regenerated with an added f projector that was set by agreement with VASP.", "Sm's empty 4f level may really lie below the conduction band, and narrow the gap."], "values": {"band_gap_eV": 2.28, "gap_type": "direct", "valence_top_at": "Γ", "conduction_bottom_at": "Γ", "least_direct_gap_eV": 2.28}, "structure": {"cell": {"a": 6.911, "b": 4.081, "c": 7.072, "beta": 109.93}, "sites": [["Li", "1a", 0, 0, 0], ["Li", "1f", 0, 0.5, 0.5], ["Sm", "1e", 0.5, 0.5, 0], ["Er", "1g", 0.5, 0, 0.5], ["Se", "2m", 0.2459, 0, 0.7418], ["Se", "2n", 0.2493, 0.5, 0.2564]], "relaxed_in": "r²SCAN", "starting_structure": "a calculated one from the Alexandria database"}, "ground_state": {"method": "r²SCAN", "program": "our DFT code", "energy_above_hull_meV_per_atom": 4, "band_gap_eV": 1.88, "magnetic_order_without_4f_moments": "none"}, "notes_on_the_results": {"notes": ["The conduction bands are as low at the zone-boundary point k = (0.5, 0.5, −0.5), to within 0.01 eV."]}, "run_times": {"this_property": ["Our DFT code, HSE06 single point with band energies (8 atoms, 54 k-points, bands at 3 k-points): 95 s on 16 vCPUs (Intel Xeon)."]}}